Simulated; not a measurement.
{"formula": "CaGe2As2", "space_group": "P4_2mc", "property": "relaxed structure and formation energy", "method": {"name": "r²SCAN", "program": "dft", "known_error": "On compounds other than oxides and halides in our tests, it missed measured formation enthalpies by 0.06 eV per atom and volumes by 1.6% on average. Its competing phases and elements may have used any of our builds. Put on one zero, their energies agreed within 0.13 meV per atom in nine of ten, but about one magnetic run in fifty ended in another state."}, "notes": ["A learned potential took the relaxation's first steps, and DFT finished it. No distortion of lower symmetry was looked for, except any that an order of spins or orbitals brings, so the crystal may be unstable against one.", "The hull is built from a list of measured and predicted phases of these elements, in the same method. Most of those were relaxed by a learned potential and then loosely by DFT, which in a few left the potential's cell as it was.", "A label such as Ca1 counts that element's sites, in the structure's order.", "The formation energy is relative to fcc Ca, diamond Ge and black As (not its usual form).", "Our list of phases has no other structure of this formula, so none was compared."], "caution": "Some of these results are doubtful; see the notes after them.", "structure": {"cell": {"a": 7.616, "c": 8.308}, "sites": [["Ca", "2a", 0, 0, 0], ["Ca", "2c", 0, 0.5, 0.0294], ["Ge", "4e", 0.1621, 0.5, 0.6185], ["Ge", "4e", 0.3312, 0.5, 0.3702], ["As", "8f", 0.2238, 0.2325, 0.7627]], "relaxed_in": "r²SCAN", "before_relaxation": {"source": "a guess, made by putting other elements into another crystal's structure, and relaxing or resizing it with learned potentials", "space_group": "P4_2mc", "cell": {"a": 7.615, "c": 8.313}, "sites": [["Ca", "2a", 0, 0, 0], ["Ca", "2c", 0, 0.5, 0.0203], ["Ge", "4e", 0.1616, 0.5, 0.6151], ["Ge", "4e", 0.3303, 0.5, 0.3661], ["As", "8f", 0.2228, 0.232, 0.7586]]}}, "values": {"formation_energy_eV_per_atom": -0.471, "energy_above_hull_meV_per_atom": 105, "cohesive_energy_eV_per_atom": 3.59, "band_gap_eV": 0.0, "states_at_fermi_level_per_eV_per_atom": 0.018, "unenhanced_sommerfeld_coefficient_mJ_per_K2_per_mol_of_atoms": 0.04, "density_g_per_cm3": 4.62, "volume_Å3_per_atom": 24.09, "magnetic_order": "none", "dimensions_of_bonding": 3, "is_polar": true, "nearest_neighbours_Å": {"Ge–As": 2.41, "Ca–As": 3.15}, "neighbours": {"Ca1": "8 As (4 at 3.15 and 4 at 3.29 Å) [CaAs₈ cube]", "Ca2": "8 As (4 at 3.36 and 4 at 3.46 Å) [CaAs₈ cube]", "Ge1": "2 As at 2.41 Å and 2 Ge at 2.43 and 2.47 Å", "Ge2": "2 As at 2.41 Å and 2 Ge at 2.43 and 2.57 Å", "As": "2 Ge at 2.41 Å (95° apart) and 4 Ca at 3.15 to 3.46 Å"}, "shortest_distances_of_other_pairs_Å": {"Ca–Ge": 3.63, "Ca–Ca": 3.82}, "lowest_mixture_of_other_formulas": [{"formula": "Ca3Ge2As4", "space_group": "P2_1/c", "share_of_atoms": 0.6, "formation_energy_eV_per_atom": -0.933, "structure_is_from": "the Materials Project"}, {"formula": "GeAs", "space_group": "C2/m", "share_of_atoms": 0.267, "formation_energy_eV_per_atom": -0.061, "structure_is_from": "the Materials Project"}, {"formula": "Ge", "share_of_atoms": 0.133}], "energy_above_that_mixture_meV_per_atom": 105}, "notes_on_the_results": {"notes": ["The states at the Fermi level are averaged over about 0.1 eV. The mesh of k-points doesn't resolve so few, so they and the Sommerfeld coefficient are only rough.", "Through its 8 As, Ca1 shares faces with 4 Ca, and edges with 4 Ca. Through its 8 As, Ca2 shares faces with 2 Ca, edges with 4 Ca, and corners with 8 Ca. That count leaves out Ge.", "The relaxed crystal is itself among the listed phases, one built by analogy with a form of BaGe₂As₂.", "No moments survive from a start with parallel spins.", "Any gap is under 0.05 eV, as the valence and conduction bands touch or nearly do.", "Its bands, in r²SCAN, touch or overlap only slightly, and that functional can close a real gap."]}, "run_times": {"relaxation_and_ground_state": ["The learned potential PET-MAD, first guess at the structure, which DFT may not use (20 atoms): 15 s on 4 vCPUs (AMD EPYC).", "r²SCAN single point, 2 runs (20 atoms): 21 s (5×5×5 k-mesh, light settings) and 22 s (3×3×3 k-mesh, spin-polarised) on 4 vCPUs (AMD EPYC).", "r²SCAN single point, 2 runs (20 atoms): 14 s (192 k-points) and 18 s (5×5×5 k-mesh, spin-polarised, light settings) on 16 vCPUs (AMD EPYC).", "r²SCAN relaxation (20 atoms, 5×5×5 k-mesh, 5 steps): 22 s on 16 vCPUs (AMD EPYC).", "r²SCAN single point with band energies, 4 runs (20 atoms, 5×5×5 k-mesh): from 13 s (bands at 8 k-points) to 71 s (bands at 175 k-points) on 16 vCPUs (AMD EPYC), summing to 2.1 min.", "Together these used 53 vCPU-minutes."]}}